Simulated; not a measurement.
{"formula": "BaAuAs2", "space_group": "Cmcm", "property": "Mössbauer parameters", "of": {"nucleus": "197Au"}, "method": {"name": "r²SCAN+rVV10", "program": "dft", "known_error": "Those of linear gold(I) were 11 to 38% too small, and those of square-planar gold(III) up to 1.9 mm/s off, most of all where the measured one is near zero."}, "notes": ["Spin–orbit coupling is left out, which can move the gradients at and beside Au. In our tests it moved some heavy elements' by next to nothing, and Bi's in Bi₂Se₃ by over half."], "values": {"sites": {"Au": {"isomer_shift_mm_per_s": null, "quadrupole_splitting_mm_per_s": -0.4, "Vzz_1e21_V_per_m2": -3.79, "asymmetry": 0.22, "Vzz_axis": "along b (towards a neighbouring As)"}}}, "structure": {"cell": {"a": 4.79, "b": 17.317, "c": 4.766}, "sites": [["Ba", "4c", 0, 0.1052, 0.25], ["Au", "4c", 0, 0.3165, 0.25], ["As", "4c", 0, 0.4691, 0.25], ["As", "4c", 0, 0.75, 0.25]], "relaxed_in": "r²SCAN+rVV10", "starting_structure": "a calculated one from the Alexandria database"}, "ground_state": {"method": "r²SCAN+rVV10", "program": "dft", "energy_above_hull_meV_per_atom": 48, "magnetic_order": "none"}, "notes_on_the_results": {"notes": ["The parameters are for atoms at rest. Velocities are for the γ ray of 77.3 keV. The splitting has the sign of eQVzz, for the ground level's tabulated quadrupole moment Q of +547 mb (Stone, IAEA, INDC(NDS)-0833, 2021).", "At Au the isomer shift comes out as +1.61 mm/s.", "By Löwdin's projections in the DFT code, Au's d orbitals hold 9.57 electrons, and dxy + dx²−y² − (dxz + dyz)/2 − dz² is −0.04, with z along the axis of Vzz. These counts move charge from anions to cations, so they compare only between sites with like neighbours, and to about 0.03 electron. A positive imbalance makes Vzz more positive, but uneven p orbitals, which aren't counted, often outweigh it.", "The isomer shift is against a source in Pt, from the density at the nucleus by a straight line that is fitted to the measured shifts of 12 sites. It misses those by nearly a fifth of their range, so the shift isn't given as a value.", "The remaining notes are on the crystal's structure and ground state.", "The crystal's relaxation began in space group P2_1/m with 8 atoms in the primitive cell, and ended within 0.03 Å of the higher symmetry of space group Cmcm."]}, "run_times": {"this_property": ["r²SCAN+rVV10 single point with electric field gradients (8 atoms, 2,040 k-points): 63 s on 16 vCPUs (Intel Xeon).", "r²SCAN+rVV10 single point with electric field gradients on a coarser k-mesh as a check (8 atoms, 936 k-points): 2.4 min on 4 vCPUs (Intel Xeon).", "r²SCAN+rVV10 single point (8 atoms, 504 k-points): 17 s on 16 vCPUs (AMD EPYC).", "Together these used 31 vCPU-minutes."]}}